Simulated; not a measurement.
{"formula": "Hf6Pd7Al16", "space_group": "Fm-3m", "property": "pair of antisites", "of": {"defect": "Al and Pd on each other's sites", "charge": 0}, "method": {"name": "r²SCAN supercell, relaxed in a fixed cell", "program": "dft", "known_error": "It wasn't checked against measurement; in our tests larger cells changed it by up to 0.52 eV, and may change it by more where the two atoms aren't neighbours or leave their sites."}, "notes": ["Two nearby atoms of unlike elements, from among Al, Hf and Pd, were exchanged in a supercell of 58 atoms that repeats every 8.7 Å, and all atoms were relaxed in the fixed cell.", "An element's sites are numbered in the order in which the structure lists them.", "The values leave out spin–orbit coupling."], "values": {"energy_to_exchange_two_nearby_atoms_eV": 1.13}, "structure": {"cell": {"a": 12.313}, "sites": [["Hf", "24e", 0.3171, 0, 0], ["Pd", "4a", 0, 0, 0], ["Pd", "24d", 0, 0.25, 0.25], ["Al", "32f", 0.1202, 0.1202, 0.1202], ["Al", "32f", 0.3341, 0.3341, 0.3341]], "relaxed_in": "r²SCAN", "starting_structure": "a calculated one from the Materials Project"}, "ground_state": {"method": "r²SCAN", "program": "dft", "energy_above_hull_meV_per_atom": 0, "magnetic_order": "none"}, "notes_on_the_results": {"notes": ["The cheapest pair is Al1–Pd2 (2.70 Å), whose exchange takes 1.13 eV.", "The mean distance to the atoms that were nearest to each site goes from 2.70 to 2.75 Å with Pd on Al1's site (3 Pd and 4 Al, which end at 2.54 to 2.89 Å) and from 2.61 to 2.64 Å with Al on Pd2's site (1 Pd and 7 Al, which end at 2.54 to 2.79 Å).", "A learned potential (PET-OMat) gave DFT its first guesses, and found no other low minimum by pushing the atoms around this pair, leaving aside any in which it goes back. Also relaxed: Al2–Pd2 (2.51 Å), 0.41 eV higher; Al1–Hf (3.20 Å), 0.92 eV higher; Al1–Pd1 (2.56 Å), 0.93 eV higher. That comparison is only on the relaxation's coarser k-points. Further pairs were relaxed only with that potential, which puts Al2–Hf (2.90 Å), Al2–Pd1 (5.03 Å), Hf–Pd2 (3.19 Å) and Hf–Pd1 (3.90 Å) higher, though it can misrank them."]}, "run_times": {"this_property": ["The learned potential PET-OMat, relaxations of a supercell with an antisite pair (58 atoms, 8 defect positions): 71 s on 16 vCPUs (AMD EPYC).", "r²SCAN relaxation in a fixed cell, 5 runs (58 atoms, 25 k-points): from 46 s (4 steps) to 1.8 min (6 steps) on 16 vCPUs (AMD EPYC), summing to 5.7 min.", "r²SCAN single point, 10 runs: from 25 s (29 atoms, 400 k-points) to 4.7 min (58 atoms, 200 k-points) on 16 vCPUs (AMD EPYC), summing to 18 min.", "r²SCAN single point (29 atoms, 50 k-points): 23 s on 4 vCPUs (AMD EPYC).", "Together these used 6.7 vCPU-hours.", "Its runs, timed or not, include those on the perfect crystal."]}}